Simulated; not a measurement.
{"formula": "CoO", "space_group": "R-3m", "property": "the electronic permittivity and Born charges in a chosen functional, on the same structure", "method": {"name": "the electrons' response, starting from the crystal as relaxed in r²SCAN+U (U = 2.3 eV on Co)", "program": "our DFT code", "settings": {"functional": "pbesol"}, "in_general": "Perturbation theory in the chosen functional, with no U, gives the electrons' response to a uniform field, with local fields and exchange and correlation. The structure and magnetic order stay the ground state's, so a difference between functionals is the electrons' alone. Against about 20 crystals' measurements, the mean permittivity in PBEsol was typically 10% high, in r²SCAN 4% high and in HSE06 2% off, more at narrow gaps. Our DFT code, or in a repeat VASP, gives the permittivity and the Born charges, and our own scripts impose the crystal's symmetry and the charges' sum rule, and take square roots for the indices."}, "structure": {"cell": {"a": 3.025, "c": 7.321}, "sites": [["Co", "3a", 0, 0, 0], ["O", "3b", 0, 0, 0.5]], "relaxed_in": "r²SCAN+U (U = 2.3 eV on Co)", "starting_structure": "a measured one from the Crystallography Open Database"}, "values": {"electronic_permittivity_in_PBEsol": null, "refractive_index_in_PBEsol": null, "birefringence_in_PBEsol": null}, "notes_on_the_results": {"notes": ["Electronic permittivity: no result. In PBEsol this magnet came out with no gap, or almost none. Its states weren't searched in that functional, so that needn't be the lowest."]}, "run_times": {"this_calculation": ["Our DFT code, PBEsol single point (4 atoms, 256 k-points, spin-polarised): 3 s on 4 vCPUs (Intel Xeon)."]}}